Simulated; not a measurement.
{"formula": "Li8N2Se", "space_group": "I4_1md", "property": "band gap", "method": {"name": "HSE06, without phonons or spin–orbit coupling, but for the values that name the coupling", "program": "dft", "known_error": "In our tests on 150 semiconductors to which it gave 1 to 4 eV, HSE06 missed the measured gap by 0.3 eV on average, and was up to about 1 eV too narrow in ionic ones."}, "structure": {"cell": {"a": 7.02, "c": 9.897}, "sites": [["Li", "4a", 0, 0, 0], ["Li", "4a", 0, 0, 0.4229], ["Li", "8b", 0, 0.1533, 0.1935], ["Li", "16c", 0.1881, 0.2353, 0.5584], ["N", "8b", 0, 0.2685, 0.3841], ["Se", "4a", 0, 0, 0.7349]], "relaxed_in": "r²SCAN", "starting_structure": "a calculated one from the Materials Project"}, "values": {"band_gap_eV": 3.0, "gap_type": "direct", "valence_top_at": "Γ", "conduction_bottom_at": "Γ", "least_direct_gap_eV": 3.0, "band_gap_with_spin_orbit_eV": 2.99}, "ground_state": {"method": "r²SCAN", "program": "dft", "energy_above_hull_meV_per_atom": 0, "band_gap_eV": 2.55, "magnetic_order": "none"}, "notes_on_the_results": {"notes": ["The gap with spin–orbit coupling is HSE06's, less the 0.01 eV that the coupling takes from the gap in r²SCAN on this structure."]}, "run_times": {"this_property": ["HSE06 single point with band energies (22 atoms, 75 k-points, bands at 7 k-points): 49 s on 16 vCPUs (AMD EPYC).", "r²SCAN+SOC single point with band energies (22 atoms, 75 k-points, with a search for the band edges over many further k-points): 33 s on 16 vCPUs (AMD EPYC).", "Together these used 22 vCPU-minutes.", "Of these, the runs added for a study of the band edges with spin–orbit coupling (methods run: r²SCAN+SOC) used 8.8 vCPU-minutes.", "A calculation may also rest on runs that weren't added for it."]}}